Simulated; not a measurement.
{"material": "amorphous HfO₂ on GaN", "family": "amorphous insulators on GaN and silicon carbide", "design": {"channel": "GaN", "host": "Hf", "guest": null, "share": 0.5, "nitrogen": 0}, "what": "one periodic stack of amorphous HfO₂ and GaN(0001), with two interfaces", "formula": "Ga120Hf35H18N120O79", "method": "Quenched from the melt with the learned potential PET-MAD, and partly relaxed in r²SCAN with the channel's inner planes held. The barriers use this stack's line-up, HSE06 edges for the channel, and dielectric-dependent PBE0 edges for the vibrating glass. The channel is two mirrored halves, whose backs are capped with hydrogen and face each other across a gap.", "check_against_measurements": {"summary": "Barriers for holes were compared with 18 photoemission values from three groups, mostly of simple oxides on GaN. A change of insulator within one group's values was 0.63 eV off, against 1.03 eV for predicting no change, but among the metal oxides alone it was hardly better than predicting no change. Barriers for electrons failed the same check (1.6 eV off, no better than no change), and oxynitrides, the interface's own dipole and the other properties are unchecked.", "properties": {"barrier for holes": {"bar": "missed, with an error in a change of 0.63 eV, where 0.5 was allowed and predicting no change gives 1.03", "least_change_taken_as_resolved": "0.65 eV"}}, "failed": {"barrier for electrons": "an error in a change of 1.63 eV, against a bar of 0.50 and 1.60 for predicting no change"}}, "caveats": ["The hybrid's gaps of these glasses can miss those of real films by about 2 eV either way. Silica's is 9.9 eV against a measured 8.9 (Afanas'ev and Stesmans, 2000), and MgO's barriers on GaN are 2.3 eV for holes and 0.1 for electrons, against a measured 1.2 and 2.8 (Supardan and colleagues, 2019)."], "caution": "Some of these results are doubtful; see the notes after them.", "against_photoemission": "In this design's mean, the barrier for holes is 0.26 eV above the median of 2 series of measurements (whose values span 1.3 eV).", "quench_ps": 13.8, "barriers_ev": {"electrons": 2.164, "holes": 0.919}, "r2scan_gap_at_one_k_point_ev": 2.222, "largest_force_left_ev_angstrom": 0.103, "structure_from_learned_potential": {"lattice_angstrom": [[9.567, 5.524, 0.0], [-9.567, 5.524, 0.0], [0.0, 0.0, 45.762]], "sites_fractional": [["Ga", 0.99, 0.4973, 0.6122], ["Ga", 0.1573, 0.829, 0.6126], ["Ga", 0.9919, 0.9989, 0.616], ["Ga", 0.1528, 0.3292, 0.6148], ["Ga", 0.3224, 0.6644, 0.6144], ["Ga", 0.3212, 0.1617, 0.6152], ["Ga", 0.4895, 0.4996, 0.6128], ["Ga", 0.6579, 0.835, 0.6132], ["Ga", 0.4894, 0.9977, 0.6106], ["Ga", 0.66, 0.3342, 0.6126], ["Ga", 0.823, 0.6679, 0.6131], ["Ga", 0.8252, 0.1649, 0.6111], ["N", 0.1583, 0.6639, 0.5988], ["N", 0.3228, 0.9979, 0.5987], ["N", 0.1568, 0.1648, 0.6007], ["N", 0.3213, 0.496, 0.6], ["N", 0.4895, 0.8296, 0.5991], ["N", 0.4879, 0.3297, 0.6], ["N", 0.6557, 0.6669, 0.5988], ["N", 0.8285, 0.999, 0.5991], ["N", 0.6582, 0.1661, 0.5986], ["N", 0.8266, 0.5028, 0.5987], ["N", 0.9927, 0.834, 0.6002], ["N", 0.9917, 0.3316, 0.5985], ["Ga", 0.1662, 0.6664, 0.5564], ["Ga", 0.3316, 0.0001, 0.5563], ["Ga", 0.1653, 0.1663, 0.5574], ["Ga", 0.3315, 0.4994, 0.557], ["Ga", 0.4986, 0.832, 0.5564], ["Ga", 0.4978, 0.3325, 0.557], ["Ga", 0.6652, 0.6666, 0.5564], ["Ga", 0.8335, 0.9996, 0.5565], ["Ga", 0.6658, 0.167, 0.5559], ["Ga", 0.8328, 0.5007, 0.5563], ["Ga", 0.999, 0.8339, 0.557], ["Ga", 0.9999, 0.3334, 0.5562], ["N", 0.0, 0.5, 0.5424], ["N", 0.1667, 0.8333, 0.5424], ["N", 0.0, 0.0, 0.5424], ["N", 0.1667, 0.3333, 0.5424], ["N", 0.3333, 0.6667, 0.5424], ["N", 0.3333, 0.1667, 0.5424], ["N", 0.5, 0.5, 0.5424], ["N", 0.6667, 0.8333, 0.5424], ["N", 0.5, 0.0, 0.5424], ["N", 0.6667, 0.3333, 0.5424], ["N", 0.8333, 0.6667, 0.5424], ["N", 0.8333, 0.1667, 0.5424], ["Ga", 0.0, 0.5, 0.4996], ["Ga", 0.1667, 0.8333, 0.4996], ["Ga", 0.0, 0.0, 0.4996], ["Ga", 0.1667, 0.3333, 0.4996], ["Ga", 0.3333, 0.6667, 0.4996], ["Ga", 0.3333, 0.1667, 0.4996], ["Ga", 0.5, 0.5, 0.4996], ["Ga", 0.6667, 0.8333, 0.4996], ["Ga", 0.5, 0.0, 0.4996], ["Ga", 0.6667, 0.3333, 0.4996], ["Ga", 0.8333, 0.6667, 0.4996], ["Ga", 0.8333, 0.1667, 0.4996], ["N", 0.1667, 0.6667, 0.4856], ["N", 0.3333, 1.0, 0.4856], ["N", 0.1667, 0.1667, 0.4856], ["N", 0.3333, 0.5, 0.4856], ["N", 0.5, 0.8333, 0.4856], ["N", 0.5, 0.3333, 0.4856], ["N", 0.6667, 0.6667, 0.4856], ["N", 0.8333, 1.0, 0.4856], ["N", 0.6667, 0.1667, 0.4856], ["N", 0.8333, 0.5, 0.4856], ["N", 0.0, 0.8333, 0.4856], ["N", 1.0, 0.3333, 0.4856], ["Ga", 0.1667, 0.6667, 0.4429], ["Ga", 0.3333, 1.0, 0.4429], ["Ga", 0.1667, 0.1667, 0.4429], ["Ga", 0.3333, 0.5, 0.4429], ["Ga", 0.5, 0.8333, 0.4429], ["Ga", 0.5, 0.3333, 0.4429], ["Ga", 0.6667, 0.6667, 0.4429], ["Ga", 0.8333, 1.0, 0.4429], ["Ga", 0.6667, 0.1667, 0.4429], ["Ga", 0.8333, 0.5, 0.4429], ["Ga", 0.0, 0.8333, 0.4429], ["Ga", 1.0, 0.3333, 0.4429], ["N", 0.0, 0.5, 0.4289], ["N", 0.1667, 0.8333, 0.4289], ["N", 0.0, 0.0, 0.4289], ["N", 0.1667, 0.3333, 0.4289], ["N", 0.3333, 0.6667, 0.4289], ["N", 0.3333, 0.1667, 0.4289], ["N", 0.5, 0.5, 0.4289], ["N", 0.6667, 0.8333, 0.4289], ["N", 0.5, 0.0, 0.4289], ["N", 0.6667, 0.3333, 0.4289], ["N", 0.8333, 0.6667, 0.4289], ["N", 0.8333, 0.1667, 0.4289], ["Ga", 0.0, 0.5, 0.3861], ["Ga", 0.1667, 0.8333, 0.3861], ["Ga", 0.0, 0.0, 0.3861], ["Ga", 0.1667, 0.3333, 0.3861], ["Ga", 0.3333, 0.6667, 0.3861], ["Ga", 0.3333, 0.1667, 0.3861], ["Ga", 0.5, 0.5, 0.3861], ["Ga", 0.6667, 0.8333, 0.3861], ["Ga", 0.5, 0.0, 0.3861], ["Ga", 0.6667, 0.3333, 0.3861], ["Ga", 0.8333, 0.6667, 0.3861], ["Ga", 0.8333, 0.1667, 0.3861], ["N", 0.1667, 0.6667, 0.3721], ["N", 0.3333, 1.0, 0.3721], ["N", 0.1667, 0.1667, 0.3721], ["N", 0.3333, 0.5, 0.3721], ["N", 0.5, 0.8333, 0.3721], ["N", 0.5, 0.3333, 0.3721], ["N", 0.6667, 0.6667, 0.3721], ["N", 0.8333, 1.0, 0.3721], ["N", 0.6667, 0.1667, 0.3721], ["N", 0.8333, 0.5, 0.3721], ["N", 0.0, 0.8333, 0.3721], ["N", 1.0, 0.3333, 0.3721], ["H", 0.3333, 1.0, 0.3498], ["H", 0.1667, 0.1667, 0.3498], ["H", 0.3333, 0.5, 0.3498], ["H", 0.5, 0.8333, 0.3498], ["H", 0.6667, 0.6667, 0.3498], ["H", 0.6667, 0.1667, 0.3498], ["H", 0.8333, 0.5, 0.3498], ["H", 0.0, 0.8333, 0.3498], ["H", 1.0, 0.3333, 0.3498], ["Ga", 0.0066, 0.4989, 1.0], ["Ga", 0.1739, 0.835, 0.0006], ["Ga", 0.0022, 0.9972, 0.0009], ["Ga", 0.1727, 0.3354, 0.002], ["Ga", 0.3415, 0.668, 0.0011], ["Ga", 0.3416, 0.1675, 0.0009], ["Ga", 0.5074, 0.5034, 0.0029], ["Ga", 0.6741, 0.8412, 0.0031], ["Ga", 0.5076, 0.0012, 0.0001], ["Ga", 0.6734, 0.3335, 0.9992], ["Ga", 0.8389, 0.6651, 0.9991], ["Ga", 0.8439, 0.1653, 0.9973], ["N", 0.172, 0.667, 0.0135], ["N", 0.3399, 0.0012, 0.0141], ["N", 0.1718, 0.1654, 0.0133], ["N", 0.338, 0.5021, 0.0154], ["N", 0.5032, 0.8346, 0.0155], ["N", 0.5071, 0.3332, 0.0146], ["N", 0.6763, 0.6725, 0.0138], ["N", 0.8431, 0.0049, 0.0156], ["N", 0.6764, 0.1666, 0.0124], ["N", 0.8402, 0.5005, 0.0139], ["N", 0.0054, 0.8317, 0.014], ["N", 0.0044, 0.333, 0.0139], ["Ga", 0.167, 0.6665, 0.0566], ["Ga", 0.3343, 0.0, 0.0569], ["Ga", 0.1671, 0.1661, 0.0567], ["Ga", 0.3337, 0.5006, 0.0576], ["Ga", 0.4999, 0.8337, 0.0574], ["Ga", 0.5013, 0.3328, 0.0571], ["Ga", 0.6688, 0.6679, 0.0569], ["Ga", 0.8351, 0.0019, 0.0574], ["Ga", 0.6687, 0.1668, 0.0558], ["Ga", 0.8342, 0.5001, 0.0565], ["Ga", 0.0003, 0.8327, 0.0567], ["Ga", 0.9995, 0.3327, 0.0566], ["N", 0.0, 0.5, 0.0707], ["N", 0.1667, 0.8333, 0.0707], ["N", 0.0, 0.0, 0.0707], ["N", 0.1667, 0.3333, 0.0707], ["N", 0.3333, 0.6667, 0.0707], ["N", 0.3333, 0.1667, 0.0707], ["N", 0.5, 0.5, 0.0707], ["N", 0.6667, 0.8333, 0.0707], ["N", 0.5, 0.0, 0.0707], ["N", 0.6667, 0.3333, 0.0707], ["N", 0.8333, 0.6667, 0.0707], ["N", 0.8333, 0.1667, 0.0707], ["Ga", 0.0, 0.5, 0.1135], ["Ga", 0.1667, 0.8333, 0.1135], ["Ga", 0.0, 0.0, 0.1135], ["Ga", 0.1667, 0.3333, 0.1135], ["Ga", 0.3333, 0.6667, 0.1135], ["Ga", 0.3333, 0.1667, 0.1135], ["Ga", 0.5, 0.5, 0.1135], ["Ga", 0.6667, 0.8333, 0.1135], ["Ga", 0.5, 0.0, 0.1135], ["Ga", 0.6667, 0.3333, 0.1135], ["Ga", 0.8333, 0.6667, 0.1135], ["Ga", 0.8333, 0.1667, 0.1135], ["N", 0.1667, 0.6667, 0.1275], ["N", 0.3333, 1.0, 0.1275], ["N", 0.1667, 0.1667, 0.1275], ["N", 0.3333, 0.5, 0.1275], ["N", 0.5, 0.8333, 0.1275], ["N", 0.5, 0.3333, 0.1275], ["N", 0.6667, 0.6667, 0.1275], ["N", 0.8333, 1.0, 0.1275], ["N", 0.6667, 0.1667, 0.1275], ["N", 0.8333, 0.5, 0.1275], ["N", 0.0, 0.8333, 0.1275], ["N", 1.0, 0.3333, 0.1275], ["Ga", 0.1667, 0.6667, 0.1703], ["Ga", 0.3333, 1.0, 0.1703], ["Ga", 0.1667, 0.1667, 0.1703], ["Ga", 0.3333, 0.5, 0.1703], ["Ga", 0.5, 0.8333, 0.1703], ["Ga", 0.5, 0.3333, 0.1703], ["Ga", 0.6667, 0.6667, 0.1703], ["Ga", 0.8333, 1.0, 0.1703], ["Ga", 0.6667, 0.1667, 0.1703], ["Ga", 0.8333, 0.5, 0.1703], ["Ga", 0.0, 0.8333, 0.1703], ["Ga", 1.0, 0.3333, 0.1703], ["N", 0.0, 0.5, 0.1843], ["N", 0.1667, 0.8333, 0.1843], ["N", 0.0, 0.0, 0.1843], ["N", 0.1667, 0.3333, 0.1843], ["N", 0.3333, 0.6667, 0.1843], ["N", 0.3333, 0.1667, 0.1843], ["N", 0.5, 0.5, 0.1843], ["N", 0.6667, 0.8333, 0.1843], ["N", 0.5, 0.0, 0.1843], ["N", 0.6667, 0.3333, 0.1843], ["N", 0.8333, 0.6667, 0.1843], ["N", 0.8333, 0.1667, 0.1843], ["Ga", 0.0, 0.5, 0.227], ["Ga", 0.1667, 0.8333, 0.227], ["Ga", 0.0, 0.0, 0.227], ["Ga", 0.1667, 0.3333, 0.227], ["Ga", 0.3333, 0.6667, 0.227], ["Ga", 0.3333, 0.1667, 0.227], ["Ga", 0.5, 0.5, 0.227], ["Ga", 0.6667, 0.8333, 0.227], ["Ga", 0.5, 0.0, 0.227], ["Ga", 0.6667, 0.3333, 0.227], ["Ga", 0.8333, 0.6667, 0.227], ["Ga", 0.8333, 0.1667, 0.227], ["N", 0.1667, 0.6667, 0.241], ["N", 0.3333, 1.0, 0.241], ["N", 0.1667, 0.1667, 0.241], ["N", 0.3333, 0.5, 0.241], ["N", 0.5, 0.8333, 0.241], ["N", 0.5, 0.3333, 0.241], ["N", 0.6667, 0.6667, 0.241], ["N", 0.8333, 1.0, 0.241], ["N", 0.6667, 0.1667, 0.241], ["N", 0.8333, 0.5, 0.241], ["N", 0.0, 0.8333, 0.241], ["N", 1.0, 0.3333, 0.241], ["H", 0.3333, 1.0, 0.2633], ["H", 0.1667, 0.1667, 0.2633], ["H", 0.3333, 0.5, 0.2633], ["H", 0.5, 0.8333, 0.2633], ["H", 0.6667, 0.6667, 0.2633], ["H", 0.6667, 0.1667, 0.2633], ["H", 0.8333, 0.5, 0.2633], ["H", 0.0, 0.8333, 0.2633], ["H", 1.0, 0.3333, 0.2633], ["O", 0.0268, 0.4949, 0.9584], ["Hf", 0.4907, 0.6511, 0.7589], ["Hf", 0.8056, 0.0235, 0.7413], ["O", 0.1933, 0.3446, 0.9614], ["Hf", 0.8048, 0.5919, 0.7364], ["O", 0.1277, 0.3189, 0.656], ["Hf", 0.842, 0.4769, 0.9337], ["O", 0.2283, 0.9233, 0.7635], ["O", 0.9761, 0.99, 0.6575], ["O", 0.5483, 0.4108, 0.8549], ["O", 0.6502, 0.7757, 0.922], ["O", 0.0084, 0.2557, 0.7991], ["O", 0.6789, 0.914, 0.9663], ["Hf", 0.6442, 0.045, 0.677], ["Hf", 0.1905, 0.6631, 0.9324], ["O", 0.1786, 0.99, 0.9124], ["O", 0.7552, 0.2254, 0.7031], ["O", 0.0249, 0.6679, 0.9153], ["Hf", 0.3624, 0.025, 0.9306], ["O", 0.7744, 0.1755, 0.7622], ["O", 0.4723, 0.4577, 0.9078], ["Hf", 0.9513, 0.3153, 0.6814], ["O", 0.7505, 0.4097, 0.7625], ["Hf", 0.0115, 0.8269, 0.9346], ["O", 0.4681, 0.2543, 0.7592], ["O", 0.6014, 0.5349, 0.7535], ["O", 0.9266, 0.5778, 0.7051], ["O", 0.1634, 0.0894, 0.7913], ["O", 0.3059, 0.3135, 0.6911], ["Hf", 0.5197, 0.8498, 0.9362], ["O", 0.5178, 0.586, 0.8005], ["O", 0.9385, 0.7572, 0.7559], ["Hf", 0.0992, 0.0858, 0.8862], ["O", 0.298, 0.1957, 0.8673], ["O", 0.3551, 0.1754, 0.9588], ["O", 0.6473, 0.8443, 0.7558], ["O", 0.4231, 0.5546, 0.7166], ["O", 0.2803, 0.1142, 0.6546], ["O", 0.5835, 0.3673, 0.7106], ["Hf", 0.3654, 0.4057, 0.8678], ["O", 0.352, 0.839, 0.9143], ["O", 0.4775, 0.9969, 0.6514], ["Hf", 0.6402, 0.4937, 0.6744], ["O", 0.7296, 0.885, 0.8232], ["O", 0.2436, 0.3951, 0.8364], ["O", 0.9188, 0.8975, 0.9061], ["O", 0.3581, 0.6931, 0.9603], ["O", 0.7463, 0.5066, 0.9007], ["O", 0.6751, 0.0171, 0.9097], ["Hf", 0.1206, 0.1281, 0.6906], ["O", 0.4845, 0.5091, 0.6542], ["Hf", 0.6566, 0.6916, 0.8311], ["Hf", 0.4779, 0.194, 0.8558], ["Hf", 0.8002, 0.8436, 0.6803], ["O", 0.9188, 0.9989, 0.7726], ["Hf", 0.5836, 0.425, 0.7907], ["O", 0.9018, 0.1727, 0.9577], ["O", 0.7442, 0.5759, 0.8136], ["O", 0.181, 0.8434, 0.9593], ["O", 0.6675, 0.8724, 0.6528], ["O", 0.9817, 0.1889, 0.7064], ["O", 0.4989, 0.5002, 0.9638], ["O", 0.8601, 0.6562, 0.9584], ["Hf", 0.7817, 0.1776, 0.8821], ["O", 0.465, 0.1254, 0.8973], ["O", 0.7843, 0.6803, 0.8628], ["O", 0.6962, 0.9376, 0.7035], ["Hf", 0.3076, 0.9738, 0.6777], ["Hf", 0.3065, 0.4953, 0.6794], ["O", 0.9676, 0.9571, 0.961], ["Hf", 0.3622, 0.8808, 0.7428], ["Hf", 0.7668, 0.4824, 0.851], ["Hf", 0.6303, 0.2227, 0.7389], ["O", 0.5218, 0.6295, 0.8657], ["O", 0.1943, 0.1759, 0.7359], ["Hf", 0.9092, 0.0515, 0.8154], ["O", 0.6439, 0.2931, 0.8148], ["O", 0.8142, 0.1695, 0.6517], ["Hf", 0.0993, 0.6399, 0.6821], ["O", 0.299, 0.6411, 0.6544], ["O", 0.1881, 0.5132, 0.9109], ["O", 0.7249, 0.6645, 0.7045], ["O", 0.6642, 0.3603, 0.6517], ["O", 0.0216, 0.0452, 0.8472], ["O", 0.9128, 0.4573, 0.8301], ["O", 0.7933, 0.6794, 0.6528], ["Hf", 0.6546, 0.6293, 0.8975], ["O", 0.2609, 0.7951, 0.7047], ["O", 0.1598, 0.8094, 0.6533], ["Hf", 0.2159, 0.2993, 0.7984], ["Hf", 0.0543, 0.3269, 0.9284], ["O", 0.2051, 0.2852, 0.9065], ["Hf", 0.8297, 0.2942, 0.8044], ["Hf", 0.356, 0.0917, 0.7906], ["O", 0.8883, 0.3422, 0.9097], ["Hf", 0.3917, 0.3522, 0.7312], ["O", 0.1312, 0.4864, 0.699], ["O", 0.3954, 0.283, 0.8099], ["O", 0.9489, 0.1455, 0.9012], ["O", 0.6986, 0.3483, 0.9599], ["O", 0.8122, 0.156, 0.8378], ["O", 0.3566, 0.7207, 0.7605], ["Hf", 0.0696, 0.9657, 0.751], ["O", 0.9304, 0.949, 0.7163], ["O", 0.1734, 0.9828, 0.7055], ["O", 0.6888, 0.2783, 0.8688], ["O", 0.321, 0.4222, 0.7657], ["Hf", 0.3598, 0.3477, 0.9416], ["O", 0.4913, 0.9968, 0.9594], ["O", 0.3899, 0.036, 0.8287], ["Hf", 0.8302, 0.9849, 0.9332], ["O", 0.487, 0.042, 0.7083], ["O", 0.5003, 0.0522, 0.7659], ["O", 0.9844, 0.4838, 0.6525]]}, "structure_after_r2scan": {"lattice_angstrom": [[9.567, 5.524, 0.0], [-9.567, 5.524, 0.0], [0.0, 0.0, 45.762]], "sites_fractional": [["Ga", 0.9932, 0.4961, 0.6123], ["Ga", 0.1605, 0.8275, 0.6127], ["Ga", 0.9946, 0.9976, 0.6157], ["Ga", 0.1562, 0.3282, 0.6145], ["Ga", 0.3256, 0.6628, 0.6143], ["Ga", 0.3238, 0.1598, 0.6151], ["Ga", 0.4928, 0.4983, 0.6125], ["Ga", 0.6609, 0.833, 0.6131], ["Ga", 0.4927, 0.9966, 0.6106], ["Ga", 0.6627, 0.3333, 0.6124], ["Ga", 0.8261, 0.6663, 0.6129], ["Ga", 0.8281, 0.1637, 0.6111], ["N", 0.1611, 0.6626, 0.5988], ["N", 0.3256, 0.9963, 0.5987], ["N", 0.1596, 0.1634, 0.6005], ["N", 0.3244, 0.4949, 0.5998], ["N", 0.4925, 0.8286, 0.5991], ["N", 0.4905, 0.3282, 0.5999], ["N", 0.6589, 0.6655, 0.5986], ["N", 0.8311, 0.9979, 0.599], ["N", 0.6612, 0.1653, 0.5986], ["N", 0.8297, 0.5016, 0.5987], ["N", 0.9957, 0.8328, 0.6001], ["N", 0.9944, 0.3304, 0.5985], ["Ga", 0.1664, 0.6663, 0.5565], ["Ga", 0.332, 0.9999, 0.5563], ["Ga", 0.1656, 0.1662, 0.5574], ["Ga", 0.3318, 0.4992, 0.557], ["Ga", 0.4989, 0.832, 0.5565], ["Ga", 0.4981, 0.3322, 0.557], ["Ga", 0.6657, 0.6667, 0.5564], ["Ga", 0.8338, 0.9995, 0.5566], ["Ga", 0.6662, 0.1669, 0.556], ["Ga", 0.8333, 0.5007, 0.5563], ["Ga", 0.9995, 0.8338, 0.557], ["Ga", 0.0001, 0.3333, 0.5562], ["N", 0.0, 0.5, 0.5424], ["N", 0.1667, 0.8333, 0.5424], ["N", 0.0, 0.0, 0.5424], ["N", 0.1667, 0.3333, 0.5424], ["N", 0.3333, 0.6667, 0.5424], ["N", 0.3333, 0.1667, 0.5424], ["N", 0.5, 0.5, 0.5424], ["N", 0.6667, 0.8333, 0.5424], ["N", 0.5, 0.0, 0.5424], ["N", 0.6667, 0.3333, 0.5424], ["N", 0.8333, 0.6667, 0.5424], ["N", 0.8333, 0.1667, 0.5424], ["Ga", 0.0, 0.5, 0.4996], ["Ga", 0.1667, 0.8333, 0.4996], ["Ga", 0.0, 0.0, 0.4996], ["Ga", 0.1667, 0.3333, 0.4996], ["Ga", 0.3333, 0.6667, 0.4996], ["Ga", 0.3333, 0.1667, 0.4996], ["Ga", 0.5, 0.5, 0.4996], ["Ga", 0.6667, 0.8333, 0.4996], ["Ga", 0.5, 0.0, 0.4996], ["Ga", 0.6667, 0.3333, 0.4996], ["Ga", 0.8333, 0.6667, 0.4996], ["Ga", 0.8333, 0.1667, 0.4996], ["N", 0.1667, 0.6667, 0.4856], ["N", 0.3333, 1.0, 0.4856], ["N", 0.1667, 0.1667, 0.4856], ["N", 0.3333, 0.5, 0.4856], ["N", 0.5, 0.8333, 0.4856], ["N", 0.5, 0.3333, 0.4856], ["N", 0.6667, 0.6667, 0.4856], ["N", 0.8333, 1.0, 0.4856], ["N", 0.6667, 0.1667, 0.4856], ["N", 0.8333, 0.5, 0.4856], ["N", 0.0, 0.8333, 0.4856], ["N", 1.0, 0.3333, 0.4856], ["Ga", 0.1667, 0.6667, 0.4429], ["Ga", 0.3333, 1.0, 0.4429], ["Ga", 0.1667, 0.1667, 0.4429], ["Ga", 0.3333, 0.5, 0.4429], ["Ga", 0.5, 0.8333, 0.4429], ["Ga", 0.5, 0.3333, 0.4429], ["Ga", 0.6667, 0.6667, 0.4429], ["Ga", 0.8333, 1.0, 0.4429], ["Ga", 0.6667, 0.1667, 0.4429], ["Ga", 0.8333, 0.5, 0.4429], ["Ga", 0.0, 0.8333, 0.4429], ["Ga", 1.0, 0.3333, 0.4429], ["N", 0.0, 0.5, 0.4289], ["N", 0.1667, 0.8333, 0.4289], ["N", 0.0, 0.0, 0.4289], ["N", 0.1667, 0.3333, 0.4289], ["N", 0.3333, 0.6667, 0.4289], ["N", 0.3333, 0.1667, 0.4289], ["N", 0.5, 0.5, 0.4289], ["N", 0.6667, 0.8333, 0.4289], ["N", 0.5, 0.0, 0.4289], ["N", 0.6667, 0.3333, 0.4289], ["N", 0.8333, 0.6667, 0.4289], ["N", 0.8333, 0.1667, 0.4289], ["Ga", 0.0, 0.5, 0.3861], ["Ga", 0.1667, 0.8333, 0.3861], ["Ga", 0.0, 0.0, 0.3861], ["Ga", 0.1667, 0.3333, 0.3861], ["Ga", 0.3333, 0.6667, 0.3861], ["Ga", 0.3333, 0.1667, 0.3861], ["Ga", 0.5, 0.5, 0.3861], ["Ga", 0.6667, 0.8333, 0.3861], ["Ga", 0.5, 0.0, 0.3861], ["Ga", 0.6667, 0.3333, 0.3861], ["Ga", 0.8333, 0.6667, 0.3861], ["Ga", 0.8333, 0.1667, 0.3861], ["N", 0.1667, 0.6667, 0.3721], ["N", 0.3333, 1.0, 0.3721], ["N", 0.1667, 0.1667, 0.3721], ["N", 0.3333, 0.5, 0.3721], ["N", 0.5, 0.8333, 0.3721], ["N", 0.5, 0.3333, 0.3721], ["N", 0.6667, 0.6667, 0.3721], ["N", 0.8333, 1.0, 0.3721], ["N", 0.6667, 0.1667, 0.3721], ["N", 0.8333, 0.5, 0.3721], ["N", 0.0, 0.8333, 0.3721], ["N", 1.0, 0.3333, 0.3721], ["H", 0.3333, 1.0, 0.3498], ["H", 0.1667, 0.1667, 0.3498], ["H", 0.3333, 0.5, 0.3498], ["H", 0.5, 0.8333, 0.3498], ["H", 0.6667, 0.6667, 0.3498], ["H", 0.6667, 0.1667, 0.3498], ["H", 0.8333, 0.5, 0.3498], ["H", 0.0, 0.8333, 0.3498], ["H", 1.0, 0.3333, 0.3498], ["Ga", 0.0064, 0.501, 0.9996], ["Ga", 0.1738, 0.8374, 0.0001], ["Ga", 0.0015, 0.9986, 0.0005], ["Ga", 0.1725, 0.3373, 0.0014], ["Ga", 0.3415, 0.6703, 0.0005], ["Ga", 0.3416, 0.1696, 0.0003], ["Ga", 0.507, 0.5048, 0.0025], ["Ga", 0.6738, 0.8436, 0.0024], ["Ga", 0.5076, 0.0036, 0.9995], ["Ga", 0.6736, 0.3355, 0.9989], ["Ga", 0.839, 0.667, 0.9988], ["Ga", 0.8437, 0.1673, 0.9968], ["N", 0.1722, 0.6693, 0.0133], ["N", 0.3399, 0.0035, 0.0138], ["N", 0.1717, 0.1672, 0.0131], ["N", 0.3379, 0.504, 0.0151], ["N", 0.5031, 0.8367, 0.0151], ["N", 0.5072, 0.335, 0.0144], ["N", 0.6761, 0.6745, 0.0135], ["N", 0.8429, 0.0068, 0.0153], ["N", 0.6765, 0.1686, 0.0124], ["N", 0.8405, 0.5027, 0.0138], ["N", 0.0054, 0.8336, 0.0138], ["N", 0.0046, 0.3351, 0.0136], ["Ga", 0.1671, 0.6668, 0.0564], ["Ga", 0.3343, 0.0004, 0.0566], ["Ga", 0.1671, 0.1664, 0.0564], ["Ga", 0.3336, 0.5008, 0.0573], ["Ga", 0.4998, 0.8339, 0.0572], ["Ga", 0.5012, 0.333, 0.0568], ["Ga", 0.6688, 0.6683, 0.0567], ["Ga", 0.8351, 0.0021, 0.0571], ["Ga", 0.6687, 0.167, 0.0556], ["Ga", 0.8342, 0.5004, 0.0563], ["Ga", 0.0003, 0.833, 0.0565], ["Ga", 0.9996, 0.333, 0.0564], ["N", 0.0, 0.5, 0.0707], ["N", 0.1667, 0.8333, 0.0707], ["N", 0.0, 0.0, 0.0707], ["N", 0.1667, 0.3333, 0.0707], ["N", 0.3333, 0.6667, 0.0707], ["N", 0.3333, 0.1667, 0.0707], ["N", 0.5, 0.5, 0.0707], ["N", 0.6667, 0.8333, 0.0707], ["N", 0.5, 0.0, 0.0707], ["N", 0.6667, 0.3333, 0.0707], ["N", 0.8333, 0.6667, 0.0707], ["N", 0.8333, 0.1667, 0.0707], ["Ga", 0.0, 0.5, 0.1135], ["Ga", 0.1667, 0.8333, 0.1135], ["Ga", 0.0, 0.0, 0.1135], ["Ga", 0.1667, 0.3333, 0.1135], ["Ga", 0.3333, 0.6667, 0.1135], ["Ga", 0.3333, 0.1667, 0.1135], ["Ga", 0.5, 0.5, 0.1135], ["Ga", 0.6667, 0.8333, 0.1135], ["Ga", 0.5, 0.0, 0.1135], ["Ga", 0.6667, 0.3333, 0.1135], ["Ga", 0.8333, 0.6667, 0.1135], ["Ga", 0.8333, 0.1667, 0.1135], ["N", 0.1667, 0.6667, 0.1275], ["N", 0.3333, 1.0, 0.1275], ["N", 0.1667, 0.1667, 0.1275], ["N", 0.3333, 0.5, 0.1275], ["N", 0.5, 0.8333, 0.1275], ["N", 0.5, 0.3333, 0.1275], ["N", 0.6667, 0.6667, 0.1275], ["N", 0.8333, 1.0, 0.1275], ["N", 0.6667, 0.1667, 0.1275], ["N", 0.8333, 0.5, 0.1275], ["N", 0.0, 0.8333, 0.1275], ["N", 1.0, 0.3333, 0.1275], ["Ga", 0.1667, 0.6667, 0.1703], ["Ga", 0.3333, 1.0, 0.1703], ["Ga", 0.1667, 0.1667, 0.1703], ["Ga", 0.3333, 0.5, 0.1703], ["Ga", 0.5, 0.8333, 0.1703], ["Ga", 0.5, 0.3333, 0.1703], ["Ga", 0.6667, 0.6667, 0.1703], ["Ga", 0.8333, 1.0, 0.1703], ["Ga", 0.6667, 0.1667, 0.1703], ["Ga", 0.8333, 0.5, 0.1703], ["Ga", 0.0, 0.8333, 0.1703], ["Ga", 1.0, 0.3333, 0.1703], ["N", 0.0, 0.5, 0.1843], ["N", 0.1667, 0.8333, 0.1843], ["N", 0.0, 0.0, 0.1843], ["N", 0.1667, 0.3333, 0.1843], ["N", 0.3333, 0.6667, 0.1843], ["N", 0.3333, 0.1667, 0.1843], ["N", 0.5, 0.5, 0.1843], ["N", 0.6667, 0.8333, 0.1843], ["N", 0.5, 0.0, 0.1843], ["N", 0.6667, 0.3333, 0.1843], ["N", 0.8333, 0.6667, 0.1843], ["N", 0.8333, 0.1667, 0.1843], ["Ga", 0.0, 0.5, 0.227], ["Ga", 0.1667, 0.8333, 0.227], ["Ga", 0.0, 0.0, 0.227], ["Ga", 0.1667, 0.3333, 0.227], ["Ga", 0.3333, 0.6667, 0.227], ["Ga", 0.3333, 0.1667, 0.227], ["Ga", 0.5, 0.5, 0.227], ["Ga", 0.6667, 0.8333, 0.227], ["Ga", 0.5, 0.0, 0.227], ["Ga", 0.6667, 0.3333, 0.227], ["Ga", 0.8333, 0.6667, 0.227], ["Ga", 0.8333, 0.1667, 0.227], ["N", 0.1667, 0.6667, 0.241], ["N", 0.3333, 1.0, 0.241], ["N", 0.1667, 0.1667, 0.241], ["N", 0.3333, 0.5, 0.241], ["N", 0.5, 0.8333, 0.241], ["N", 0.5, 0.3333, 0.241], ["N", 0.6667, 0.6667, 0.241], ["N", 0.8333, 1.0, 0.241], ["N", 0.6667, 0.1667, 0.241], ["N", 0.8333, 0.5, 0.241], ["N", 0.0, 0.8333, 0.241], ["N", 1.0, 0.3333, 0.241], ["H", 0.3333, 1.0, 0.2633], ["H", 0.1667, 0.1667, 0.2633], ["H", 0.3333, 0.5, 0.2633], ["H", 0.5, 0.8333, 0.2633], ["H", 0.6667, 0.6667, 0.2633], ["H", 0.6667, 0.1667, 0.2633], ["H", 0.8333, 0.5, 0.2633], ["H", 0.0, 0.8333, 0.2633], ["H", 1.0, 0.3333, 0.2633], ["O", 0.027, 0.4998, 0.9582], ["Hf", 0.4993, 0.6502, 0.7581], ["Hf", 0.8157, 0.0236, 0.7409], ["O", 0.1931, 0.3482, 0.9609], ["Hf", 0.8131, 0.5871, 0.7367], ["O", 0.1346, 0.3175, 0.6556], ["Hf", 0.8409, 0.4804, 0.9333], ["O", 0.2346, 0.9189, 0.763], ["O", 0.9812, 0.9877, 0.6571], ["O", 0.5488, 0.4188, 0.8545], ["O", 0.6494, 0.7822, 0.9213], ["O", 0.0126, 0.2631, 0.7983], ["O", 0.6782, 0.9182, 0.9659], ["Hf", 0.6509, 0.0423, 0.677], ["Hf", 0.1894, 0.667, 0.932], ["O", 0.1769, 0.9937, 0.9117], ["O", 0.7619, 0.2228, 0.703], ["O", 0.0238, 0.6718, 0.915], ["Hf", 0.3609, 0.0289, 0.9298], ["O", 0.7787, 0.1702, 0.7618], ["O", 0.4716, 0.4623, 0.9076], ["Hf", 0.9568, 0.3143, 0.6817], ["O", 0.7632, 0.4057, 0.7639], ["Hf", 0.0105, 0.8311, 0.934], ["O", 0.4782, 0.2538, 0.7596], ["O", 0.6094, 0.5322, 0.7533], ["O", 0.9366, 0.5715, 0.7058], ["O", 0.1731, 0.0882, 0.7901], ["O", 0.3148, 0.3117, 0.6908], ["Hf", 0.5194, 0.8561, 0.9356], ["O", 0.5213, 0.5869, 0.7998], ["O", 0.9433, 0.755, 0.7556], ["Hf", 0.0992, 0.0913, 0.8851], ["O", 0.2963, 0.201, 0.8665], ["O", 0.3532, 0.1781, 0.9584], ["O", 0.6547, 0.8428, 0.7546], ["O", 0.4324, 0.5517, 0.7161], ["O", 0.2852, 0.1106, 0.6543], ["O", 0.595, 0.3671, 0.7109], ["Hf", 0.3652, 0.4124, 0.8674], ["O", 0.3508, 0.8432, 0.9139], ["O", 0.4848, 0.9966, 0.6512], ["Hf", 0.6449, 0.4926, 0.6745], ["O", 0.7269, 0.8877, 0.8224], ["O", 0.2498, 0.3999, 0.8347], ["O", 0.9171, 0.9013, 0.9056], ["O", 0.357, 0.6977, 0.9599], ["O", 0.7451, 0.5118, 0.9008], ["O", 0.6737, 0.0235, 0.9093], ["Hf", 0.1288, 0.1258, 0.6904], ["O", 0.4898, 0.5069, 0.6537], ["Hf", 0.6559, 0.695, 0.8307], ["Hf", 0.4778, 0.201, 0.8547], ["Hf", 0.808, 0.842, 0.6803], ["O", 0.927, 0.0034, 0.773], ["Hf", 0.5859, 0.4266, 0.7912], ["O", 0.9013, 0.1769, 0.9574], ["O", 0.7465, 0.5806, 0.8136], ["O", 0.1791, 0.8469, 0.9589], ["O", 0.6724, 0.8679, 0.6526], ["O", 0.99, 0.1879, 0.7059], ["O", 0.4971, 0.5, 0.9635], ["O", 0.8603, 0.6593, 0.9583], ["Hf", 0.7806, 0.1833, 0.8814], ["O", 0.461, 0.1324, 0.8969], ["O", 0.7833, 0.6863, 0.8626], ["O", 0.7081, 0.9378, 0.7028], ["Hf", 0.3149, 0.9717, 0.6777], ["Hf", 0.3131, 0.4918, 0.6791], ["O", 0.9651, 0.9591, 0.9607], ["Hf", 0.3694, 0.8771, 0.7428], ["Hf", 0.7693, 0.4885, 0.851], ["Hf", 0.6373, 0.2182, 0.7391], ["O", 0.5208, 0.6349, 0.8654], ["O", 0.2029, 0.1726, 0.7353], ["Hf", 0.9026, 0.0591, 0.815], ["O", 0.6506, 0.302, 0.8158], ["O", 0.8199, 0.1685, 0.6517], ["Hf", 0.1087, 0.638, 0.6822], ["O", 0.3051, 0.638, 0.6542], ["O", 0.1871, 0.5175, 0.9104], ["O", 0.7381, 0.6627, 0.7045], ["O", 0.6686, 0.3607, 0.6514], ["O", 0.0211, 0.058, 0.846], ["O", 0.9166, 0.4656, 0.8304], ["O", 0.7974, 0.6764, 0.6524], ["Hf", 0.6531, 0.6344, 0.8971], ["O", 0.2708, 0.7938, 0.7043], ["O", 0.1664, 0.8073, 0.6533], ["Hf", 0.2184, 0.2954, 0.7978], ["Hf", 0.0533, 0.3309, 0.9278], ["O", 0.2032, 0.2887, 0.906], ["Hf", 0.8381, 0.3099, 0.8028], ["Hf", 0.3627, 0.0894, 0.79], ["O", 0.8888, 0.3478, 0.9091], ["Hf", 0.4002, 0.3491, 0.7311], ["O", 0.1395, 0.4838, 0.6988], ["O", 0.3997, 0.2795, 0.8103], ["O", 0.9471, 0.1492, 0.9006], ["O", 0.6988, 0.3515, 0.9598], ["O", 0.811, 0.1644, 0.8369], ["O", 0.3618, 0.7149, 0.7597], ["Hf", 0.0765, 0.9633, 0.7513], ["O", 0.9398, 0.9485, 0.7163], ["O", 0.1801, 0.9795, 0.7052], ["O", 0.6869, 0.2833, 0.8692], ["O", 0.3298, 0.4166, 0.7657], ["Hf", 0.3585, 0.3501, 0.9409], ["O", 0.4909, 0.002, 0.9591], ["O", 0.3976, 0.0393, 0.8288], ["Hf", 0.8289, 0.9886, 0.9324], ["O", 0.4954, 0.0393, 0.7084], ["O", 0.5062, 0.0484, 0.766], ["O", 0.9919, 0.4829, 0.6524]]}, "definitions": "The barrier for holes is the channel's valence edge less the insulator's, and that for electrons is the insulator's conduction edge less the channel's. By our own rule, the glass's valence edge passes over one filled level for every 20 anions, which in oxides usually puts it 0.2 to 0.7 eV under the highest, and with nitrogen can put it further. Its conduction edge passes over up to as many empty levels that are spread over fewer than ten atoms.", "notes_on_the_results": {"known_limit": "Against 12 measured cases on GaN and SiC, ten of this method's conduction edges were within about 0.8 eV, as often high as low. MgO's was about 3 eV too low, and that of an oxide of Al and Ti 1.5 eV too high. So a change in the barrier for electrons between insulators was no better than predicting none. "}, "run_times": ["r²SCAN and HSE06 on the channel's crystal (4 atoms): 11 s on 16 vCPUs (Intel Xeon).", "melt, quench and vibrations of the glass with PET-MAD, 6 runs (99 atoms): 858 to 1,550 s each on 4 vCPUs (AMD EPYC, Intel Xeon).", "r²SCAN relaxation of the glass in the DFT code, 6 runs (99 atoms): 121 to 575 s each on 16 vCPUs (AMD EPYC, Intel Xeon).", "levels of the glass in the DFT code, once with HSE06 and twice with dielectric-dependent PBE0, 6 runs (99 atoms): 457 to 883 s each on 16 vCPUs (AMD EPYC, Intel Xeon).", "melt and quench of the insulator on the channel with PET-MAD, 10 runs (282 atoms): 801 to 1,648 s each on 16 vCPUs (AMD EPYC, Intel Xeon).", "r²SCAN relaxation of the stack in the DFT code, 10 runs (372 atoms): 366 to 898 s each on 16 vCPUs (AMD EPYC, Intel Xeon)."]}